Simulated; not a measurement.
{"material": "amorphous Ge₃₇Ti₃₆Si₂₇ oxide", "family": "optical oxide films and glasses", "design": {"base": "Ge", "second": "Si", "second_percent": 27, "third": "Ti", "third_percent": 36, "fourth": null, "fourth_percent": 0}, "nominal_atomic_percent": {"Ge": 12.33, "O": 66.67, "Si": 9.0, "Ti": 12.0}, "method": "One cell of this glass, which learned potentials quenched from the melt and DFT then relaxed. One cell's values scatter about the glass's. Springs kept the hot anions from pairing. So fast a quench leaves more disorder than a real glass has, and the composition may really crystallise or unmix. VASP then calculated the cells in r²SCAN+rVV10 at one k-point, without spin. A cell counts as relaxed if no force is over 0.15 eV/Å. A learned potential proposes how the ions follow a strain or a field, and directions in which it slides are pinned. That can leave one cell's modulus a fifth too high. The moduli are Voigt's averages, an upper bound. Neighbours are counted within 1.32 times the cation's usual distance to its three nearest anions, and their means are over the cations. The mean bond length averages each kind of bond's median. The formation energy is from the elements' crystals and molecules, whose runs had their own cutoff and k-meshes, with no correction. The electrons' responses are plain r²SCAN's. The spectrum is of independent electrons on a finer mesh, with the empty bands raised by HSE06's shift. Tauc's line is fitted where α is 30,000 to 200,000 per cm, and no gap is given where it ends well below the cells' lowest transitions. The index is at 633 nm, from ε∞ in a finite field, with that spectrum's dispersion.", "check_against_measurements": {"summary": "Against measurements on dense films and bulk glasses of oxides and oxynitrides, this method's mean error, and its root-mean-square error in a change, were: density 1% low and 5% (45 cases); Young's modulus 18% low and 21% (29 cases); index 1% high and 3% (34 cases); dielectric constant κ 3% low and 37% (76 cases); Tauc gap 13% low and 23% (31 cases, and 1 with no value). Over amorphous materials of all sorts, they were 1% high and 2% for 50 bond lengths, and 1% high and 13% for 53 coordination numbers. No formation energy or thermal conductivity was compared.", "properties": {"density": {"bar": "met", "least_change_taken_as_resolved": "12%"}, "Young's modulus": {"bar": "missed, with an error in a change of 21% (23% among films), against a bar of 11% and 64% for predicting no change", "least_change_taken_as_resolved": "26%"}, "refractive index": {"bar": "missed, with an error in a change of 4.1% among films, against a bar of 3.5% and 19% for predicting no change", "least_change_taken_as_resolved": "7%"}, "dielectric constant κ": {"bar": "missed, with an error in a change of 37% (45% among films), against a bar of 15% and 90% for predicting no change", "least_change_taken_as_resolved": "57%"}, "Tauc gap": {"bar": "missed, with an error in a change of 23%, against a bar of 9% and 39% for predicting no change", "least_change_taken_as_resolved": "26%"}, "mean bond length": {"bar": "missed, with an error in a change of 2.7% among films, against a bar of 2% and 22% for predicting no change", "least_change_taken_as_resolved": "4%"}, "mean coordination number": {"bar": "missed, with an error in a change of 13% (15% among films), against a bar of 10% and 69% for predicting no change", "least_change_taken_as_resolved": "17%"}}}, "atoms_in_the_cell": {"Ge": 13, "O": 68, "Si": 9, "Ti": 12}, "density_g_per_cm3": 3.425, "youngs_modulus_gpa": 70.194, "mean_coordination": 4.382, "mean_bond_length_angstrom": 1.766, "formation_energy_ev_per_atom": -2.562, "static_dielectric_constant": 8.943, "refractive_index": 1.828, "tauc_gap_ev": 4.506, "bulk_modulus_gpa": 52.386, "shear_modulus_gpa": 27.491, "electronic_dielectric_constant": 3.232, "hse06_gap_between_levels_at_gamma_ev": 4.393, "failures": [], "structure_from_the_learned_potential": {"cubic_cell_side_angstrom": 11.19, "positions_angstrom": {"Ge": [[2.493, 8.575, 6.379], [8.918, 1.914, 2.891], [7.191, 10.092, 7.163], [6.308, 1.039, 4.054], [4.435, 3.362, 3.382], [0.172, 2.367, 10.406], [3.547, 8.93, 10.93], [9.785, 0.334, 0.395], [4.252, 4.257, 8.344], [6.254, 6.118, 9.753], [10.753, 0.094, 8.551], [7.889, 8.78, 9.922], [5.714, 2.525, 10.417]], "O": [[4.654, 9.738, 0.833], [10.56, 9.984, 1.089], [4.934, 3.295, 7.094], [3.818, 9.824, 3.881], [6.066, 11.165, 2.689], [2.053, 5.955, 9.88], [4.999, 5.814, 8.586], [9.188, 7.708, 10.398], [10.223, 0.648, 7.002], [1.058, 3.669, 3.905], [8.35, 3.627, 2.963], [0.84, 5.691, 6.029], [1.25, 2.785, 6.172], [6.745, 2.428, 8.985], [0.098, 1.179, 0.506], [3.618, 4.205, 4.643], [10.569, 1.535, 3.077], [7.245, 9.807, 5.425], [9.161, 2.965, 8.052], [8.474, 0.988, 1.352], [3.681, 1.808, 2.979], [4.691, 0.725, 8.149], [11.007, 5.338, 8.25], [2.579, 5.435, 1.422], [7.661, 5.206, 9.21], [4.288, 3.424, 9.922], [8.312, 7.58, 4.532], [8.293, 9.317, 8.293], [1.827, 9.015, 0.208], [9.354, 7.615, 1.79], [3.973, 7.432, 2.612], [8.496, 5.449, 0.605], [5.389, 1.027, 0.01], [5.394, 0.832, 5.513], [9.315, 5.173, 5.974], [0.503, 8.671, 2.619], [5.86, 5.661, 0.22], [4.99, 4.469, 2.112], [6.052, 2.739, 3.692], [2.193, 7.586, 7.773], [7.34, 2.925, 6.121], [6.878, 5.405, 4.918], [1.593, 0.704, 4.532], [9.767, 3.089, 10.548], [6.439, 7.836, 9.759], [9.536, 11.181, 9.878], [1.942, 10.906, 1.995], [2.729, 4.615, 7.557], [9.764, 2.744, 5.243], [10.984, 6.113, 0.394], [3.363, 7.631, 5.215], [7.008, 3.31, 0.159], [1.371, 3.494, 10.84], [7.484, 0.624, 7.263], [9.677, 9.573, 5.866], [3.977, 7.275, 11.051], [0.026, 9.647, 8.15], [3.643, 9.789, 9.438], [10.304, 7.411, 6.991], [0.928, 8.953, 5.735], [5.771, 7.881, 4.336], [9.161, 9.695, 3.353], [5.642, 9.539, 7.697], [3.216, 10.082, 6.874], [7.503, 9.945, 0.004], [6.96, 6.281, 2.566], [8.063, 1.023, 4.18], [0.674, 1.356, 9.052]], "Si": [[8.58, 9.151, 4.787], [6.939, 6.799, 4.1], [4.279, 10.349, 8.063], [10.849, 8.897, 6.734], [10.543, 5.825, 6.754], [9.502, 6.699, 0.446], [4.23, 8.258, 3.989], [10.096, 8.898, 2.335], [1.106, 9.685, 1.466]], "Ti": [[1.352, 5.226, 0.141], [8.943, 1.878, 6.644], [5.823, 1.752, 7.099], [7.079, 4.772, 1.505], [8.147, 4.102, 5.027], [1.935, 4.22, 5.453], [2.893, 0.231, 3.479], [0.371, 2.173, 4.585], [4.214, 6.176, 1.352], [8.284, 3.517, 9.522], [1.585, 5.935, 8.164], [6.072, 10.815, 0.915]]}}, "structure_relaxed_by_dft": {"cubic_cell_side_angstrom": 11.15, "positions_angstrom": {"Ge": [[2.508, 8.516, 6.447], [8.81, 1.865, 2.779], [7.186, 10.058, 7.127], [6.255, 1.041, 4.126], [4.42, 3.391, 3.405], [0.074, 2.242, 10.533], [3.627, 8.91, 10.953], [9.387, 0.037, 0.197], [4.2, 4.303, 8.302], [6.213, 6.147, 9.73], [10.767, 0.19, 8.414], [8.015, 8.695, 9.836], [5.692, 2.532, 10.366]], "O": [[4.926, 9.625, 0.778], [10.468, 9.797, 0.944], [4.926, 3.321, 7.079], [3.713, 9.788, 3.816], [5.93, 0.023, 2.73], [2.133, 5.53, 9.836], [4.952, 5.867, 8.553], [9.306, 7.627, 10.328], [10.343, 0.76, 6.826], [0.979, 3.676, 3.856], [8.239, 3.592, 2.851], [0.772, 5.697, 6.002], [1.203, 2.804, 6.126], [6.747, 2.434, 8.948], [10.859, 0.969, 0.501], [3.565, 4.275, 4.612], [10.468, 1.557, 3.035], [7.223, 9.797, 5.387], [9.153, 2.957, 8.059], [8.229, 0.878, 1.324], [3.651, 1.844, 3.014], [4.697, 0.763, 8.198], [10.886, 5.354, 8.224], [2.632, 5.314, 1.477], [7.607, 5.238, 9.136], [4.262, 3.437, 9.878], [8.284, 7.56, 4.513], [8.303, 9.173, 8.171], [1.91, 9.013, 0.281], [9.441, 7.457, 1.8], [3.912, 7.379, 2.626], [8.495, 5.402, 0.535], [5.455, 1.012, 0.024], [5.399, 0.784, 5.608], [9.202, 5.185, 5.948], [0.512, 8.782, 2.659], [5.826, 5.616, 0.214], [5.044, 4.444, 2.123], [6.005, 2.758, 3.836], [2.156, 7.518, 7.839], [7.307, 2.932, 6.148], [6.799, 5.397, 4.828], [1.52, 0.698, 4.495], [9.758, 3.211, 10.541], [6.49, 7.865, 9.896], [9.4, 0.099, 9.568], [1.859, 11.024, 1.905], [2.701, 4.622, 7.441], [9.667, 2.794, 5.195], [11.046, 5.986, 0.354], [3.426, 7.615, 5.28], [6.999, 3.312, 0.13], [1.326, 3.206, 0.062], [7.529, 0.621, 7.264], [9.696, 9.595, 5.722], [3.941, 7.219, 11.005], [0.034, 9.677, 8.056], [3.659, 9.795, 9.476], [10.21, 7.439, 6.931], [0.977, 8.879, 5.716], [5.76, 7.917, 4.251], [9.043, 9.634, 3.221], [5.655, 9.532, 7.74], [3.213, 10.044, 6.921], [7.85, 9.971, 11.141], [6.962, 6.321, 2.487], [8.015, 1.019, 4.149], [0.699, 1.389, 9.103]], "Si": [[8.544, 9.145, 4.71], [6.91, 6.806, 4.035], [4.286, 10.346, 8.098], [10.813, 8.9, 6.656], [10.434, 5.849, 6.719], [9.573, 6.595, 0.419], [4.188, 8.243, 3.979], [10.07, 8.825, 2.287], [1.061, 9.745, 1.424]], "Ti": [[1.409, 4.995, 0.225], [8.932, 1.904, 6.644], [5.83, 1.787, 7.148], [7.092, 4.756, 1.499], [8.059, 4.077, 4.994], [1.862, 4.251, 5.388], [2.819, 0.262, 3.424], [0.306, 2.172, 4.558], [4.219, 6.138, 1.359], [8.28, 3.579, 9.523], [1.527, 5.855, 8.183], [6.208, 10.854, 0.991]]}}, "run_times": ["melt and quench on the learned potential PET-MAD-S 1.6 (with VASP's single points, to correct its pressure), 6 runs (99 to 102 atoms): 8,886 to 21,614 s each on 4 vCPUs (AMD EPYC).", "r²SCAN+rVV10 relaxation in VASP, 6 runs (99 to 102 atoms): 989 to 3,171 s each on 16 vCPUs (AMD EPYC, Intel Xeon).", "r²SCAN response to a field in VASP, 4 runs (99 to 102 atoms): 1,219 to 4,459 s each on 16 vCPUs (AMD EPYC, Intel Xeon).", "r²SCAN+rVV10 force constants in VASP, 4 runs (99 to 102 atoms): 1,386 to 1,780 s each on 16 vCPUs (AMD EPYC, Intel Xeon).", "r²SCAN+rVV10 elastic constants in VASP, 6 runs (99 to 102 atoms): 1,674 to 2,663 s each on 16 vCPUs (AMD EPYC, Intel Xeon).", "HSE06 levels in VASP, 4 runs (99 to 102 atoms): 219 to 382 s each on 16 vCPUs (AMD EPYC, Intel Xeon).", "r²SCAN optical spectrum in VASP, 4 runs (99 to 102 atoms): 882 to 1,231 s each on 16 vCPUs (AMD EPYC).", "r²SCAN response to a field in VASP (again, by damped steps, as the Born charges had missed their sum rule) (99 atoms): 1,988 s on 16 vCPUs (Intel Xeon)."]}